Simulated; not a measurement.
{"formula": "MgAl2O4", "space_group": "Fd-3m", "property": "relaxed structure and ground state", "method": {"name": "SCAN", "program": "VASP 6.6.1", "in_general": "The crystal is relaxed with density functional theory in VASP, a plane-wave PAW code, using SCAN, a meta-GGA functional, with spin. DFT starts from a learned potential's guess (PET-MAD or PET-OMat) where that lies near the starting structure, and from the starting structure too where the guess goes far. A few collinear magnetic orders are tried wherever a moment survives, and the relaxation keeps the starting symmetry unless such an order lowers it. All this is at 0 K, for perfectly ordered crystals, without zero-point energy, spin–orbit coupling, a Hubbard U or long-range dispersion forces. VASP gives the energies, forces and stresses, and our own optimiser moves the atoms and the cell, with the stress corrected for the finite cutoff."}, "values": {"volume_Å3_per_atom": 9.36, "density_g_per_cm3": 3.61, "formation_energy_eV_per_atom": -3.311, "band_gap_eV": 6.22, "least_direct_gap_eV": 6.23, "magnetic_order": "none"}, "structure": {"origin_choice": 2, "cell": {"a": 8.063}, "sites": [["Mg", "8a", 0.125, 0.125, 0.125], ["Al", "16d", 0.5, 0.5, 0.5], ["O", "32e", 0.2635, 0.2635, 0.2635]], "relaxed_in": "SCAN", "starting_structure": "a measured one from the Crystallography Open Database", "before_relaxation": {"space_group": "Fd-3m", "origin_choice": 2, "cell": {"a": 8.09}, "sites": [["Mg", "8a", 0.125, 0.125, 0.125], ["Al", "16d", 0.5, 0.5, 0.5], ["O", "32e", 0.2633, 0.2633, 0.2633]]}}, "measured": ["Measured at an unlisted temperature: a = 8.090 Å (Finger et al., Physics and Chemistry of Minerals, 1986; COD 9005807). The relaxed volume is 1.0% smaller. In the measured cell, the relaxed fractional coordinates put every atom within 0.01 Å of its measured place."], "notes_on_the_results": {"notes": ["Relaxed MgAl₂O₄: space group Fd-3m, 14 atoms in the primitive cell, 9.36 Å³ per atom, 3.61 g/cm³", "Neighbours: Mg has 4 O at 1.93 Å [MgO₄ tetrahedron]. Al has 6 O at 1.91 Å [AlO₆ octahedron, angles 83 to 97°]. O has 3 Al at 1.91 Å and 1 Mg at 1.93 Å. The shortest Al–Al distance is 2.85 Å, Mg–Al 3.34 Å and Mg–Mg 3.49 Å.", "Formation energy: −3.311 eV per atom, from hcp Mg (space group P6_3/mmc), fcc Al (space group Fm-3m) and O₂ molecules.", "Magnetism: no moments survive from a start with parallel spins.", "Band gap (SCAN): 6.22 eV, indirect, from a point near k = (0.22, 0.22, 0) to Γ. At their nearest, the two edges' k-points lie 0.24 Å⁻¹ apart. The least direct gap is 6.23 eV, at Γ. Here k is in the reciprocal axes of the conventional cell."]}, "run_times": {"this_calculation": ["VASP, SCAN single point, 2 runs (14 atoms): 88 s (4×4×4 k-mesh, spin-polarised, light settings) and 99 s (6×6×6 k-mesh) on 4 vCPUs (AMD EPYC).", "The learned potential PET-OMat, finite-difference Hessian to precondition DFT's relaxation (14 atoms): 13 s on 4 vCPUs (AMD EPYC).", "VASP, SCAN relaxation (14 atoms, 4×4×4 k-mesh, 3 steps): 3.2 min on 4 vCPUs (AMD EPYC).", "VASP, SCAN single point with band energies (14 atoms, 4×4×4 k-mesh, bands at 44 k-points): 3.2 min on 4 vCPUs (Intel Xeon).", "Together these used 39 vCPU-minutes."]}}